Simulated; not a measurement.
{"formula": "Ba2MgZn5", "space_group": "P1", "property": "orbital make-up of the electronic states", "method": {"name": "r²SCAN, with Löwdin's projections of the states", "program": "our DFT code", "known_error": "In our tests on 61 crystals, our DFT code and VASP agreed within 0.05 eV on a centre and 1 point on a share nine times in ten, but another choice of orbitals often changes a share by 10 to 60% of itself, and typically moves a centre by 0.1 eV, or by 0.3 for an early metal's d and 0.7 for a metal's p."}, "notes": ["Our DFT code projects the states on free atoms' orbitals, made orthogonal by Löwdin's method, and our own script averages over energy, so counts and shares are approximate.", "A shell's centre is the mean energy of the middle 80% of its filled states, over all its element's atoms, and its marks are the means around their 10% and 90% points. Its count includes its share of the bonds, so a formally empty shell has one too.", "In our tests against measurement (in arXiv:1505.05245 and arXiv:2007.11150), r²SCAN put the d states of Zn and Cd 1.6 to 3.2 eV too high.", "Energies are from the Fermi level, and states are counted down to −17 eV. A shell may have gaps between its marks, so its centre is a mean and needn't be a level. Weight in a distant band can pull a mark far out, and the centre too.", "Densities of states are of both spins, and are converged to about 5%, except beside narrow peaks and in dips. Those at the Fermi level are averaged over about 0.1 eV, so beside a steep edge they take in its tail.", "The empty d shell of Ba is projected on for the shares, and not for the counts.", "The d shell of Ba is wide enough to take in part of the neighbours' states, so its weight at the Fermi level can be too high.", "These states are calculated without spin–orbit coupling, which would split Ba 5p."], "caution": "Some of these results are doubtful; see the notes after them.", "values": {"filled_shells": {"Ba 5p": {"electrons_per_atom": 6.0, "centre_eV": -14.08, "lower_mark_eV": -14.4, "upper_mark_eV": -13.9}, "Zn 3d": {"electrons_per_atom": 10.0, "centre_eV": -7.35, "lower_mark_eV": -7.9, "upper_mark_eV": -6.9}}, "states_at_the_fermi_level_per_eV_per_atom": 0.48, "mean_states_per_eV_per_atom_in_ranges_from_the_fermi_level": {"−1.5 to 0 eV": 0.48, "−0.3 to 0 eV": 0.52, "0 to 0.3 eV": 0.41, "0 to 1.5 eV": 0.5}, "shares_at_the_fermi_level_percent": {"Ba 5d": 45, "Zn 3d": 1, "the rest": 54}, "states_at_the_fermi_level_per_eV_per_atom_of_its_element": {"Ba 5d": 0.86, "Zn 3d": 0.006}}, "structure": {"cell": {"a": 5.846, "b": 6.516, "c": 6.6, "alpha": 102.62, "beta": 108.81, "gamma": 113.27}, "sites": [["Ba", "1a", 0, 0, 0], ["Ba", "1a", 0.2017, 0.5298, 0.7452], ["Mg", "1a", 0.4506, 0.1243, 0.6425], ["Zn", "1a", 0.3246, 0.6867, 0.31], ["Zn", "1a", 0.5798, 0.462, 0.4359], ["Zn", "1a", 0.6257, 0.0838, 0.2781], ["Zn", "1a", 0.787, 0.4376, 0.13], ["Zn", "1a", 0.8587, 0.852, 0.4169]], "relaxed_in": "r²SCAN", "starting_structure": "a calculated one from the Alexandria database"}, "ground_state": {"method": "r²SCAN", "program": "our DFT code", "energy_above_hull_meV_per_atom": 54, "magnetic_order": "none"}, "notes_on_the_results": {"notes": ["Within 1.5 eV of the Fermi level the density of states, per eV and atom and averaged over about 0.1 eV, is highest (0.63) at +0.85 eV. Within 1.5 eV of the Fermi level it is lowest (0.31) at the lower end of that range.", "The rest of the states lies in shells that aren't named, such as most elements' outer s, or in no orbital, as between the atoms. At the Fermi level it is so large that the named shells are a poor description. Most metals' empty p shells aren't projected on, so their neighbours' counts and shares take in part of that weight."]}, "run_times": {"this_property": ["Our DFT code, r²SCAN single point with density of states, 2 runs (8 atoms, 336 k-points, 2,016-point k-mesh for the density of states): 2.1 to 2.3 min each on 16 vCPUs (AMD EPYC).", "Of these, the runs added for the analysis of the shells (methods run: r²SCAN) used 37 vCPU-minutes.", "Of these, the runs added for the analysis of the Fermi level (methods run: r²SCAN) used 33 vCPU-minutes.", "A calculation may also rest on runs that weren't added for it."]}}